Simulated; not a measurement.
{"formula": "Mo6RuGa", "space_group": "Pm-3", "property": "orbital make-up of the electronic states", "method": {"name": "r²SCAN, with Löwdin's projections of the states", "program": "our DFT code", "known_error": "In our tests on 61 crystals, our DFT code and VASP agreed within 0.05 eV on a centre and 1 point on a share nine times in ten, but another choice of orbitals often changes a share by 10 to 60% of itself, and typically moves a centre by 0.1 eV, or by 0.3 for an early metal's d and 0.7 for a metal's p."}, "notes": ["Our DFT code projects the states on free atoms' orbitals, made orthogonal by Löwdin's method, and our own script averages over energy, so counts and shares are approximate.", "A shell's centre is the mean energy of the middle 80% of its filled states, over all its element's atoms, and its marks are the means around their 10% and 90% points. Its count includes its share of the bonds, so a formally empty shell has one too.", "Energies are from the Fermi level, and states are counted down to −12 eV, or −17 for Mo 4d, Ga 4s and Ga 4p. A shell may have gaps between its marks, so its centre is a mean and needn't be a level. Weight in a distant band can pull a mark far out, and the centre too.", "Densities of states are of both spins, and are converged to about 5%, except beside narrow peaks and in dips. Those at the Fermi level are averaged over about 0.1 eV, so beside a steep edge they take in its tail.", "The rest of the states lies in shells that aren't named, such as most elements' outer s, or in no orbital, as between the atoms. Most metals' empty p shells aren't projected on, so their neighbours' counts and shares take in part of that weight.", "The remaining notes are on the crystal's structure and ground state.", "r²SCAN can give a metal moments that are too large, or that the real one lacks, and can choose the wrong order."], "caution": "The crystal's structure or ground state is in some doubt; see the notes after the results.", "structure": {"cell": {"a": 4.954}, "sites": [["Mo", "6f", 0.2514, 0, 0.5], ["Ru", "1a", 0, 0, 0], ["Ga", "1b", 0.5, 0.5, 0.5]], "relaxed_in": "r²SCAN", "starting_structure": "a calculated one, made by putting other elements into a structure from the Materials Project or the Crystallography Open Database and relaxing it with the learned potential PET-OMat"}, "values": {"filled_shells": {"Mo 4d": {"electrons_per_atom": 5.2, "centre_eV": -2.73, "lower_mark_eV": -4.8, "upper_mark_eV": -0.6}, "Ru 4d": {"electrons_per_atom": 7.1, "centre_eV": -3.03, "lower_mark_eV": -4.8, "upper_mark_eV": -0.8}, "Ga 4s": {"electrons_per_atom": 1.0, "centre_eV": -7.75, "lower_mark_eV": -8.6, "upper_mark_eV": -3.4}, "Ga 4p": {"electrons_per_atom": 2.3, "centre_eV": -3.58, "lower_mark_eV": -5.4, "upper_mark_eV": -1.4}}, "states_at_the_fermi_level_per_eV_per_atom": 1.07, "mean_states_per_eV_per_atom_in_ranges_from_the_fermi_level": {"−1.5 to 0 eV": 0.78, "−0.3 to 0 eV": 1.12, "0 to 0.3 eV": 0.94, "0 to 1.5 eV": 0.65}, "shares_at_the_fermi_level_percent": {"Mo 4d": 72, "Ru 4d": 17, "Ga 4p": 3, "Ga 4s": 1, "the rest": 8}, "states_at_the_fermi_level_per_eV_per_atom_of_its_element": {"Mo 4d": 1.02, "Ru 4d": 1.41, "Ga 4s": 0.079, "Ga 4p": 0.25}}, "ground_state": {"method": "r²SCAN", "program": "our DFT code", "energy_above_hull_meV_per_atom": 80, "magnetic_order": "ferromagnetic"}, "notes_on_the_results": {"notes": ["Within 1.5 eV of the Fermi level the density of states, per eV and atom and averaged over about 0.1 eV, is highest (1.13) at −0.10 eV. Within 1.5 eV of the Fermi level it is lowest (0.47) at +0.40 eV.", "The remaining notes are on the crystal's structure and ground state.", "The ground state leaves out spin–orbit coupling, which is strong on Ru, and can change or remove the moments, and with them the order and any gap."]}, "run_times": {"this_property": ["Our DFT code, r²SCAN single point with density of states, 2 runs (8 atoms, 13×13×13 k-mesh for the density of states, spin-polarised): 16 s (7×7×7 k-mesh) and 28 s (11×11×11 k-mesh) on 16 vCPUs (AMD EPYC)."]}}